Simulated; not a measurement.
{"formula": "Ca2Co2O5", "space_group": "P2/c", "property": "electric field gradients and quadrupole couplings", "method": {"name": "r²SCAN+U (U = 2.3 eV on Co)", "program": "dft", "known_error": "In our tests on 74 crystals, none a known magnet or with a U, 83 quadrupole couplings lay typically 10% from the measured ones, but small ones can be far off, and in four salts with nearly degenerate d orbitals Fe's Mössbauer splittings were mostly 1.6 to 3 times too large."}, "notes": ["The gradients are for atoms at rest. Vzz is the tensor's principal value of largest size. A coupling is the size of eQVzz/h, for the isotope's tabulated quadrupole moment Q (Stone, IAEA, INDC(NDS)-0833, 2021). A site's number counts its element's sites in the structure's order.", "The gradients are those of the magnetic state, whose order, uneven filling of the orbitals or slight distortion can give a site a gradient or an asymmetry that the structure's symmetry forbids. Where it makes a site's atoms differ, the largest is given. An NQR line leaves out the hyperfine field of that order, which would split it.", "The remaining notes are on the crystal's structure and ground state.", "A non-collinear magnetic order, of which none was calculated, may be lower.", "In our tests on oxides, the gap in r²SCAN with a U missed measured ones by 0.5 eV on average, and was about as often too wide as too narrow.", "r²SCAN+U can choose the wrong magnetic order, or give one to a crystal that really has none."], "caution": "Some of these results are doubtful; see the notes after them.", "structure": {"cell": {"a": 14.811, "b": 5.333, "c": 11.049, "beta": 90.05}, "sites": [["Ca", "4g", 0.1086, 0.0202, 0.2403], ["Ca", "4g", 0.1092, 0.486, 0.0096], ["Ca", "4g", 0.3911, 0.0212, 0.2402], ["Ca", "4g", 0.3916, 0.4874, 0.0098], ["Co", "2a", 0, 0, 0], ["Co", "2d", 0.5, 0, 0], ["Co", "2e", 0, 0.5066, 0.25], ["Co", "2f", 0.5, 0.5104, 0.25], ["Co", "4g", 0.2501, 0.4466, 0.7793], ["Co", "4g", 0.2501, 0.0454, 0.4719], ["O", "4g", 0.0113, 0.2308, 0.8737], ["O", "4g", 0.0159, 0.2701, 0.3774], ["O", "4g", 0.1395, 0.4958, 0.2177], ["O", "4g", 0.1405, 0.0247, 0.0328], ["O", "4g", 0.2497, 0.0881, 0.8093], ["O", "4g", 0.2504, 0.4046, 0.4391], ["O", "4g", 0.3606, 0.4965, 0.2177], ["O", "4g", 0.3599, 0.025, 0.0321], ["O", "4g", 0.4844, 0.2639, 0.3754], ["O", "4g", 0.4888, 0.2317, 0.8726]], "relaxed_in": "r²SCAN+U (U = 2.3 eV on Co)", "starting_structure": "a calculated one from the Materials Project"}, "values": {"sites": {"Ca1": {"Vzz_1e21_V_per_m2": 2.17, "asymmetry": 0.47, "isotope": "43Ca", "quadrupole_coupling_size_MHz": 2.14, "highest_NQR_line_MHz": 0.448}, "Ca2": {"Vzz_1e21_V_per_m2": 2.73, "asymmetry": 0.16, "isotope": "43Ca", "quadrupole_coupling_size_MHz": 2.69, "highest_NQR_line_MHz": 0.575}, "Ca3": {"Vzz_1e21_V_per_m2": 2.36, "asymmetry": 0.46, "isotope": "43Ca", "quadrupole_coupling_size_MHz": 2.33, "highest_NQR_line_MHz": 0.487}, "Ca4": {"Vzz_1e21_V_per_m2": 2.61, "asymmetry": 0.17, "isotope": "43Ca", "quadrupole_coupling_size_MHz": 2.58, "highest_NQR_line_MHz": 0.551}, "Co1": {"Vzz_1e21_V_per_m2": 11.1, "asymmetry": 0.73, "Vzz_axis": "towards a neighbouring O", "isotope": "59Co", "quadrupole_coupling_size_MHz": 112, "highest_NQR_line_MHz": 22.7}, "Co2": {"Vzz_1e21_V_per_m2": 12.6, "asymmetry": 0.75, "Vzz_axis": "at 19° to its shortest bond (to O)", "isotope": "59Co", "quadrupole_coupling_size_MHz": 128, "highest_NQR_line_MHz": 25.8}, "Co3": {"Vzz_1e21_V_per_m2": 15.8, "asymmetry": 0.75, "Vzz_axis": "at 41° to its shortest bond (to O)", "isotope": "59Co", "quadrupole_coupling_size_MHz": 161, "highest_NQR_line_MHz": 32.4}, "Co4": {"Vzz_1e21_V_per_m2": 18.1, "asymmetry": 0.81, "Vzz_axis": "along b", "isotope": "59Co", "quadrupole_coupling_size_MHz": 184, "highest_NQR_line_MHz": 36.6}, "Co5": {"Vzz_1e21_V_per_m2": -10.0, "asymmetry": 0.71, "Vzz_axis": "at 65° to its shortest bond (to O)", "isotope": "59Co", "quadrupole_coupling_size_MHz": 102, "highest_NQR_line_MHz": 20.6}, "Co6": {"Vzz_1e21_V_per_m2": -10.0, "asymmetry": 0.84, "Vzz_axis": "at 65° to its shortest bond (to O)", "isotope": "59Co", "quadrupole_coupling_size_MHz": 102, "highest_NQR_line_MHz": 20.2}, "O1": {"Vzz_1e21_V_per_m2": 6.2, "asymmetry": 0.11, "isotope": "17O", "quadrupole_coupling_size_MHz": 3.84, "highest_NQR_line_MHz": 1.15}, "O2": {"Vzz_1e21_V_per_m2": 7.08, "asymmetry": 0.24, "isotope": "17O", "quadrupole_coupling_size_MHz": 4.38, "highest_NQR_line_MHz": 1.3}, "O3": {"Vzz_1e21_V_per_m2": 5.41, "asymmetry": 0.13, "isotope": "17O", "quadrupole_coupling_size_MHz": 3.35, "highest_NQR_line_MHz": 1.0}, "O4": {"Vzz_1e21_V_per_m2": 5.19, "asymmetry": 0.22, "isotope": "17O", "quadrupole_coupling_size_MHz": 3.21, "highest_NQR_line_MHz": 0.954}, "O5": {"Vzz_1e21_V_per_m2": 5.16, "asymmetry": 0.2, "isotope": "17O", "quadrupole_coupling_size_MHz": 3.19, "highest_NQR_line_MHz": 0.95}, "O6": {"Vzz_1e21_V_per_m2": 5.57, "asymmetry": 0.07, "isotope": "17O", "quadrupole_coupling_size_MHz": 3.44, "highest_NQR_line_MHz": 1.03}, "O7": {"Vzz_1e21_V_per_m2": 5.36, "asymmetry": 0.38, "isotope": "17O", "quadrupole_coupling_size_MHz": 3.32, "highest_NQR_line_MHz": 0.968}, "O8": {"Vzz_1e21_V_per_m2": 5.21, "asymmetry": 0.19, "isotope": "17O", "quadrupole_coupling_size_MHz": 3.23, "highest_NQR_line_MHz": 0.961}, "O9": {"Vzz_1e21_V_per_m2": 7.04, "asymmetry": 0.21, "isotope": "17O", "quadrupole_coupling_size_MHz": 4.36, "highest_NQR_line_MHz": 1.3}, "O10": {"Vzz_1e21_V_per_m2": 6.47, "asymmetry": 0.11, "isotope": "17O", "quadrupole_coupling_size_MHz": 4.0, "highest_NQR_line_MHz": 1.2}}}, "ground_state": {"method": "r²SCAN+U", "program": "dft", "energy_above_hull_meV_per_atom": 61, "magnetic_order": "ferrimagnetic", "kind_of_order_is_decided_in_this_method": false}, "notes_on_the_results": {"notes": ["By Löwdin's projections, Co2's d orbitals hold 6.92 electrons, and dxy + dx²−y² − (dxz + dyz)/2 − dz² is +0.65, with z along the axis of Vzz; Co3's d orbitals hold 6.92 electrons, and dxy + dx²−y² − (dxz + dyz)/2 − dz² is +0.66, with z along the axis of Vzz; Co4's d orbitals hold 6.91 electrons, and dxy + dx²−y² − (dxz + dyz)/2 − dz² is +0.68, with z along the axis of Vzz. These counts move charge from anions to cations, so they compare only between sites with like neighbours, and to about 0.03 electron. A positive imbalance makes Vzz more positive, but uneven p orbitals, which aren't counted, often outweigh it.", "Where the asymmetry is near 1, Vzz's sign and axis say little.", "The remaining notes are on the crystal's structure and ground state.", "The crystal's structure is within 0.1 Å of space group Pbcm.", "The magnetic order is undecided, since the runs disagree on how the lowest states rank. Its opposed Co moments are equal, as in an antiferromagnet, and it counts as ferrimagnetic only because no symmetry relates their sites.", "The electrons with a U may settle in several states, and this is the lowest that a search found in this cell."]}, "run_times": {"this_property": ["r²SCAN+U single point with electric field gradients (72 atoms, 48 k-points, spin-polarised): 4.8 min on 16 vCPUs (AMD EPYC).", "r²SCAN+U single point (72 atoms, 48 k-points, spin-polarised): 6.0 min on 16 vCPUs (AMD EPYC).", "Together these used 2.9 vCPU-hours."]}}